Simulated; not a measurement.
{"material": "Ag(111) on LaGaO₃(010) (orthorhombic perovskite structure)", "family": "metal films on oxides and halides", "design": {"metal": "Ag(111)", "substrate": "LaGaO3(010)"}, "interface": "Ag(111) on LaGaO₃(010) (orthorhombic perovskite structure)", "metal_structure": "fcc", "model": "A clean film on a clean face, at 0 K. It is strained to a common cell with at least six of its atoms to a layer, and never to a smaller one or a multiple of that, even where the two lattices match, so it usually meets the face at many different sites. The work of adhesion is the work to part them, or twice the metal's surface energy if that is less. The contact angle follows from it by the Young–Dupré equation.", "method": "r²SCAN+rVV10 with PAW at 450 eV, in the DFT code. The learned potential PET-MAD searched for the face's reconstruction and the film's placing, and DFT relaxed the lowest that it found, with the ceramic's lower half held and the film's outer layers rigid. There is no dipole correction. The ceramic's surface energy is that of the lowest reconstruction that PET-MAD found in short searches of the face's smallest cell and of larger ones, by r²SCAN+rVV10, with its own PAW datasets and a smooth cutoff centred on 540 eV. It was relaxed on the slab's top, and the underside's share was taken off, so that the value is for a slab with it on both faces. A longer search might lower it. Each material's crystal, the ceramic's surface energy, the metal's and an insulator's band edges were calculated once beforehand, and aren't among this design's timed runs. The crystals and edges are from the DFT code, and a surface energy whose method isn't given above is from the DFT code.", "check_against_measurements": {"summary": "The work of adhesion was compared with published wetting, mostly read at second hand (Harding 1970, Ogino 1973, Li 1992, Gladkikh 2015, and others). Nearly all is of liquid drops, whose works were divided by 0.78, the median ratio of the liquids' measured tensions to the calculated surface energies. On 46 pairs, changes were 0.73 J/m² off, against 0.84 for predicting none, but changes of substrate alone were no better than predicting none, and Fe, Co and Ni on silica came out about 1 J/m² too low. So the least change is supported only for a change of metal. A single contact angle, fitted to all pairs, does better, at 0.60. Pairs that reacted in the laboratory were left out, though some are allowed here, such as Ti on MgO. The angle was not scored, and the height and the barrier are unchecked. Three pairs that were found later, on Y₂O₃ and BaTiO₃, were missed by 0.4 to 0.6 J/m², and leave those figures nearly as they are. Only 16 of the listed crystals were compared, so the rest are unchecked, as are films of Sb, Bi and compounds.", "properties": {"work of adhesion": {"bar": "missed, with an error in a change of 0.73 J/m² where at most 0.45 was allowed, and 73% of signs right where 80% were needed", "least_change_taken_as_resolved": "0.8 J/m²"}}, "failed": {"a work of adhesion's change between two substrates": "an error in a change of 0.68 J/m², against a bar of 0.45 and 0.60 for predicting no change"}}, "warnings": ["This face is polar, so half of its outermost plane was moved to the slab's other side. A real one may be compensated otherwise."], "caution": "Some of these results are doubtful; see the notes after them.", "work_of_adhesion_J_per_m2": null, "work_to_part_J_per_m2": null, "work_to_part_before_sides_relax_J_per_m2": null, "work_to_part_by_PET_MAD_J_per_m2": null, "given_back_as_sides_relax_J_per_m2": null, "contact_angle_degrees": null, "metal_surface_energy_J_per_m2": 1.24, "ceramic_surface_energy_mean_of_both_faces_J_per_m2": 1.6, "first_layer_above_highest_ceramic_atom_angstrom": 1.72, "first_layer_to_nearest_ceramic_atom": {"Ag–Ga": {"least_angstrom": 2.59, "mean_angstrom": 2.93, "film_atoms": 13, "film_atoms_near_the_least": 9, "near_means_within_angstrom": 0.35}, "Ag–O": {"least_angstrom": 2.31, "mean_angstrom": 2.73, "film_atoms": 13, "film_atoms_near_the_least": 8, "near_means_within_angstrom": 0.35}, "Ag–La": {"least_angstrom": 3.31, "mean_angstrom": 3.98, "film_atoms": 13, "film_atoms_near_the_least": 3, "near_means_within_angstrom": 0.35}}, "in_the_top_angstrom_of_a_cell_of_the_bare_face": "2 O and 1 Ga, for the reconstruction under the film", "area_angstrom2": 90.6, "film_principal_strains": [0.0407, -0.0693], "angle_as_laid_between_film_shortest_in_plane_bond_and_face_shortest_repeat_degrees": 8.2, "k_mesh": [4, 2, 1], "electron_barrier_with_HSE06_edges_eV": null, "ceramic_HSE06_gap_on_its_mesh_eV": 5.53, "barrier_range_over_the_middle_atoms_eV": null, "barrier_definition": "The bulk's HSE06 conduction edge, lined up on the electrostatic potential at the slab's middle atoms, less the slab's r²SCAN+rVV10 Fermi level. The range is the span of those atoms' line-ups. That span is between single sites of a thin, relaxed slab, and isn't the mean's error. In 173 test designs the innermost atoms alone moved the mean by at most about 0.25 eV.", "bulk_HSE06_and_r2SCAN_edges_seconds_on_16_CPUs": 175, "crystals": ["LaGaO₃ is indexed in Pnma, with a = 5.481 Å, b = 7.755 Å, c = 5.508 Å, as DFT relaxed it. It started from the Crystallography Open Database's entry 1526869, which PET-MAD relaxed first."], "structure_relaxed_by_PET_MAD": {"cell_angstrom": [[-5.508, 5.481, 0.0], [-5.508, -10.962, 0.0], [0.0, 0.0, 35.918]], "elements": ["Ga", "Ga", "Ga", "O", "O", "O", "O", "O", "O", "La", "La", "La", "La", "La", "La", "O", "O", "O", "O", "O", "O", "O", "O", "O", "O", "O", "O", "Ga", "Ga", "Ga", "Ga", "Ga", "Ga", "O", "O", "O", "O", "O", "O", "La", "La", "La", "La", "La", "La", "O", "O", "O", "O", "O", "O", "O", "O", "O", "O", "O", "O", "Ga", "Ga", "Ga", "Ga", "Ga", "Ga", "O", "O", "O", "O", "O", "O", "La", "La", "La", "La", "La", "La", "O", "O", "O", "O", "O", "O", "O", "O", "O", "O", "O", "O", "Ga", "Ga", "Ga", "Ga", "Ga", "Ga", "O", "O", "O", "O", "O", "O", "La", "La", "La", "La", "La", "La", "O", "O", "O", "O", "O", "O", "O", "O", "O", "O", "O", "O", "Ga", "Ga", "Ga", "Ag", "Ag", "Ag", "Ag", "Ag", "Ag", "Ag", "Ag", "Ag", "Ag", "Ag", "Ag", "Ag", "Ag", "Ag", "Ag", "Ag", "Ag", "Ag", "Ag", "Ag", "Ag", "Ag", "Ag", "Ag", "Ag", "Ag", "Ag", "Ag", "Ag", "Ag", "Ag", "Ag", "Ag", "Ag", "Ag", "Ag", "Ag", "Ag", "Ag", "Ag", "Ag", "Ag", "Ag", "Ag", "Ag", "Ag", "Ag", "Ag", "Ag", "Ag", "Ag"], "positions_angstrom": [[-8.564, -2.47, 5.793], [-3.056, 3.01, 5.793], [-3.056, -2.47, 5.793], [-9.812, -3.659, 6.017], [-4.305, 1.822, 6.017], [-4.305, -3.659, 6.017], [-8.134, -0.841, 5.5], [-8.134, -6.322, 5.5], [-2.626, -0.841, 5.5], [-8.273, -5.282, 7.557], [-2.765, 0.199, 7.557], [-2.765, -5.282, 7.557], [-5.513, -8.082, 7.788], [-5.513, 2.88, 7.788], [-5.513, -2.601, 7.788], [-5.872, -0.149, 7.71], [-5.872, -5.63, 7.71], [-0.364, -0.149, 7.71], [-7.824, -2.779, 7.572], [-7.824, -8.26, 7.572], [-2.316, -2.779, 7.572], [-3.9, -6.669, 9.303], [-9.407, -6.669, 9.303], [-3.9, -1.188, 9.303], [-9.774, -3.915, 9.35], [-4.266, 1.566, 9.35], [-4.266, -3.915, 9.35], [-8.252, -2.719, 9.644], [-8.252, -8.2, 9.644], [-2.745, -2.719, 9.644], [-5.502, -5.475, 9.578], [-11.01, -5.475, 9.578], [-5.502, 0.006, 9.578], [-7.022, -4.224, 9.857], [-1.515, 1.257, 9.857], [-7.022, 1.257, 9.857], [-6.719, -1.539, 9.954], [-6.719, -7.02, 9.954], [-1.212, -1.539, 9.954], [-8.227, -0.103, 11.526], [-8.227, -5.584, 11.526], [-2.72, -0.103, 11.526], [-5.526, -2.857, 11.596], [-5.526, -8.338, 11.596], [-5.526, 2.624, 11.596], [-10.639, -5.432, 11.536], [-5.131, 0.049, 11.536], [-5.131, -5.432, 11.536], [-8.638, -2.695, 11.57], [-3.13, 2.786, 11.57], [-3.13, -2.695, 11.57], [-6.764, -1.493, 13.217], [-6.764, -6.974, 13.217], [-1.256, -1.493, 13.217], [-7.005, -4.234, 13.217], [-1.498, 1.247, 13.217], [-7.005, 1.247, 13.217], [-5.508, -5.481, 13.499], [0.0, 0.0, 13.499], [-5.508, -0.0, 13.499], [-8.261, -2.74, 13.499], [-2.754, 2.74, 13.499], [-2.754, -2.74, 13.499], [-9.757, -3.989, 13.78], [-4.252, 1.488, 13.776], [-4.257, -3.99, 13.778], [-4.013, -6.734, 13.766], [-9.52, -6.733, 13.764], [-4.012, -1.251, 13.768], [-8.285, -5.367, 15.436], [-2.78, 0.11, 15.438], [-2.793, -5.377, 15.447], [-5.474, -8.113, 15.47], [-5.475, 2.853, 15.455], [-5.478, -2.625, 15.462], [-5.901, -0.048, 15.44], [-5.89, -5.543, 15.441], [-0.37, -0.043, 15.434], [-7.884, -2.781, 15.474], [-7.882, -8.279, 15.464], [-2.374, -2.81, 15.463], [-3.998, -6.714, 17.068], [-9.48, -6.713, 17.036], [-3.987, -1.221, 17.031], [-9.759, -3.997, 17.082], [-4.278, 1.483, 17.064], [-4.281, -3.997, 17.047], [-8.271, -2.744, 17.452], [-2.79, 2.716, 17.438], [-2.8, -2.776, 17.425], [-5.463, -5.486, 17.393], [-5.464, 5.466, 17.373], [-5.484, -0.017, 17.383], [-6.981, -4.278, 17.723], [-1.481, 1.218, 17.703], [-7.024, 1.171, 17.749], [-6.686, -1.531, 17.73], [-6.706, -7.0, 17.72], [-1.201, -1.522, 17.657], [-8.09, -0.237, 19.502], [-8.123, -5.669, 19.351], [-2.619, -0.213, 19.343], [-5.548, -2.887, 19.433], [-5.53, -8.36, 19.371], [-5.651, 2.58, 19.371], [-10.491, -5.476, 19.355], [-4.971, 0.029, 19.402], [-4.952, -5.428, 19.458], [-8.685, -2.628, 19.326], [-3.258, 2.822, 19.315], [-3.205, -2.632, 19.28], [-6.445, -1.525, 21.16], [-6.679, -6.99, 20.976], [-6.709, 3.993, 20.984], [-6.924, -4.292, 21.047], [-1.292, 1.211, 20.979], [-6.832, 1.178, 21.042], [-5.558, -5.552, 21.306], [0.012, -0.117, 21.202], [-5.393, 0.001, 21.282], [-4.53, -1.536, 23.435], [-7.408, 2.67, 22.828], [-4.855, 1.42, 23.449], [-6.828, -2.985, 23.073], [-4.306, -4.388, 23.286], [-7.3, -0.208, 23.295], [-7.052, -6.719, 23.404], [-9.624, -1.69, 23.086], [-8.628, -8.261, 21.702], [-5.824, -9.332, 23.372], [-8.848, -4.595, 22.402], [-8.038, -10.89, 22.734], [-10.23, -6.702, 23.454], [-4.526, -0.03, 25.812], [-2.015, -1.28, 25.217], [-4.999, 2.924, 25.8], [-6.671, -1.76, 25.631], [-4.102, -3.002, 25.737], [-7.093, 1.286, 25.573], [-6.264, -4.676, 25.462], [-3.675, -5.946, 25.678], [-8.4, -6.322, 25.73], [-5.808, -7.637, 25.724], [-8.814, -3.456, 25.202], [-7.988, -9.238, 25.231], [-5.458, -10.578, 25.79], [-5.398, 1.332, 28.065], [-2.857, 0.067, 28.065], [-0.315, -1.198, 28.065], [-7.517, -0.355, 28.065], [-4.975, -1.62, 28.065], [-2.433, -2.885, 28.065], [-7.093, -3.306, 28.065], [-4.551, -4.571, 28.065], [-9.212, -4.993, 28.065], [-6.67, -6.258, 28.065], [-4.128, -7.522, 28.065], [-8.788, -7.944, 28.065], [-6.246, -9.209, 28.065], [-3.422, -1.479, 30.418], [-6.387, 2.737, 30.418], [-3.845, 1.472, 30.418], [-5.54, -3.166, 30.418], [-2.998, -4.431, 30.418], [-5.963, -0.214, 30.418], [-5.116, -6.117, 30.418], [-8.082, -1.901, 30.418], [-7.234, -7.804, 30.418], [-4.692, -9.068, 30.418], [-7.658, -4.852, 30.418], [-6.811, -10.755, 30.418], [-9.776, -6.539, 30.418]]}, "structure_relaxed_by_DFT": {"cell_angstrom": [[-5.508, 5.481, 0.0], [-5.508, -10.962, 0.0], [0.0, 0.0, 35.918]], "elements": ["Ga", "Ga", "Ga", "O", "O", "O", "O", "O", "O", "La", "La", "La", "La", "La", "La", "O", "O", "O", "O", "O", "O", "O", "O", "O", "O", "O", "O", "Ga", "Ga", "Ga", "Ga", "Ga", "Ga", "O", "O", "O", "O", "O", "O", "La", "La", "La", "La", "La", "La", "O", "O", "O", "O", "O", "O", "O", "O", "O", "O", "O", "O", "Ga", "Ga", "Ga", "Ga", "Ga", "Ga", "O", "O", "O", "O", "O", "O", "La", "La", "La", "La", "La", "La", "O", "O", "O", "O", "O", "O", "O", "O", "O", "O", "O", "O", "Ga", "Ga", "Ga", "Ga", "Ga", "Ga", "O", "O", "O", "O", "O", "O", "La", "La", "La", "La", "La", "La", "O", "O", "O", "O", "O", "O", "O", "O", "O", "O", "O", "O", "Ga", "Ga", "Ga", "Ag", "Ag", "Ag", "Ag", "Ag", "Ag", "Ag", "Ag", "Ag", "Ag", "Ag", "Ag", "Ag", "Ag", "Ag", "Ag", "Ag", "Ag", "Ag", "Ag", "Ag", "Ag", "Ag", "Ag", "Ag", "Ag", "Ag", "Ag", "Ag", "Ag", "Ag", "Ag", "Ag", "Ag", "Ag", "Ag", "Ag", "Ag", "Ag", "Ag", "Ag", "Ag", "Ag", "Ag", "Ag", "Ag", "Ag", "Ag", "Ag", "Ag", "Ag", "Ag"], "positions_angstrom": [[-8.564, -2.47, 5.793], [-3.056, 3.01, 5.793], [-3.056, -2.47, 5.793], [-9.812, -3.659, 6.017], [-4.305, 1.822, 6.017], [-4.305, -3.659, 6.017], [-8.134, -0.841, 5.5], [-8.134, -6.322, 5.5], [-2.626, -0.841, 5.5], [-8.273, -5.282, 7.557], [-2.765, 0.199, 7.557], [-2.765, -5.282, 7.557], [-5.513, -8.082, 7.788], [-5.513, 2.88, 7.788], [-5.513, -2.601, 7.788], [-5.872, -0.149, 7.71], [-5.872, -5.63, 7.71], [-0.364, -0.149, 7.71], [-7.824, -2.779, 7.572], [-7.824, -8.26, 7.572], [-2.316, -2.779, 7.572], [-3.9, -6.669, 9.303], [-9.407, -6.669, 9.303], [-3.9, -1.188, 9.303], [-9.774, -3.915, 9.35], [-4.266, 1.566, 9.35], [-4.266, -3.915, 9.35], [-8.252, -2.719, 9.644], [-8.252, -8.2, 9.644], [-2.745, -2.719, 9.644], [-5.502, -5.475, 9.578], [-11.01, -5.475, 9.578], [-5.502, 0.006, 9.578], [-7.022, -4.224, 9.857], [-1.515, 1.257, 9.857], [-7.022, 1.257, 9.857], [-6.719, -1.539, 9.954], [-6.719, -7.02, 9.954], [-1.212, -1.539, 9.954], [-8.227, -0.103, 11.526], [-8.227, -5.584, 11.526], [-2.72, -0.103, 11.526], [-5.526, -2.857, 11.596], [-5.526, -8.338, 11.596], [-5.526, 2.624, 11.596], [-10.639, -5.432, 11.536], [-5.131, 0.049, 11.536], [-5.131, -5.432, 11.536], [-8.638, -2.695, 11.57], [-3.13, 2.786, 11.57], [-3.13, -2.695, 11.57], [-6.764, -1.493, 13.217], [-6.764, -6.974, 13.217], [-1.256, -1.493, 13.217], [-7.005, -4.234, 13.217], [-1.498, 1.247, 13.217], [-7.005, 1.247, 13.217], [-5.508, -5.481, 13.499], [0.0, 0.0, 13.499], [-5.508, 0.0, 13.499], [-8.261, -2.74, 13.499], [-2.754, 2.74, 13.499], [-2.754, -2.74, 13.499], [-9.759, -3.989, 13.776], [-4.254, 1.489, 13.776], [-4.256, -3.988, 13.776], [-4.014, -6.733, 13.768], [-9.522, -6.733, 13.768], [-4.013, -1.251, 13.773], [-8.283, -5.378, 15.422], [-2.78, 0.1, 15.431], [-2.786, -5.385, 15.435], [-5.488, -8.124, 15.442], [-5.485, 2.84, 15.44], [-5.486, -2.639, 15.443], [-5.904, -0.044, 15.441], [-5.897, -5.534, 15.435], [-0.387, -0.044, 15.434], [-7.881, -2.785, 15.466], [-7.884, -8.283, 15.46], [-2.371, -2.811, 15.466], [-4.012, -6.724, 17.052], [-9.492, -6.719, 17.038], [-4.001, -1.234, 17.043], [-9.767, -4.002, 17.066], [-4.282, 1.486, 17.082], [-4.279, -3.999, 17.056], [-8.288, -2.747, 17.429], [-2.795, 2.714, 17.424], [-2.795, -2.783, 17.423], [-5.467, -5.494, 17.369], [-5.472, 5.463, 17.356], [-5.486, -0.021, 17.371], [-6.982, -4.27, 17.707], [-1.495, 1.212, 17.705], [-7.014, 1.173, 17.754], [-6.718, -1.519, 17.727], [-6.732, -6.994, 17.699], [-1.214, -1.526, 17.667], [-8.11, -0.229, 19.467], [-8.13, -5.645, 19.313], [-2.616, -0.229, 19.326], [-5.538, -2.888, 19.356], [-5.536, -8.351, 19.319], [-5.618, 2.579, 19.347], [-10.497, -5.46, 19.339], [-4.958, 0.017, 19.403], [-4.987, -5.446, 19.416], [-8.722, -2.654, 19.308], [-3.259, 2.845, 19.327], [-3.208, -2.658, 19.295], [-6.567, -1.537, 21.047], [-6.657, -7.007, 20.992], [-6.672, 3.999, 20.984], [-6.933, -4.31, 21.04], [-1.346, 1.201, 20.946], [-6.81, 1.181, 21.039], [-5.546, -5.55, 21.267], [0.012, -0.074, 21.177], [-5.435, -0.076, 21.253], [-4.526, -1.518, 23.335], [-7.435, 2.707, 22.747], [-4.877, 1.444, 23.35], [-6.837, -2.926, 22.987], [-4.315, -4.352, 23.202], [-7.33, -0.165, 23.268], [-7.083, -6.669, 23.344], [-9.638, -1.649, 23.035], [-8.548, -8.274, 21.672], [-5.819, -9.262, 23.323], [-8.87, -4.533, 22.346], [-8.01, -10.846, 22.815], [-10.194, -6.682, 23.369], [-4.523, -0.022, 25.688], [-1.997, -1.294, 25.229], [-4.974, 2.928, 25.682], [-6.661, -1.746, 25.541], [-4.109, -2.991, 25.624], [-7.083, 1.304, 25.521], [-6.264, -4.662, 25.37], [-3.663, -5.924, 25.591], [-8.396, -6.303, 25.646], [-5.792, -7.606, 25.623], [-8.807, -3.423, 25.136], [-7.959, -9.243, 25.236], [-5.439, -10.567, 25.678], [-5.401, 1.338, 27.924], [-2.859, 0.073, 27.924], [-0.317, -1.192, 27.924], [-7.52, -0.348, 27.924], [-4.978, -1.613, 27.924], [-2.436, -2.878, 27.924], [-7.096, -3.3, 27.924], [-4.554, -4.564, 27.924], [-9.214, -4.986, 27.924], [-6.672, -6.251, 27.924], [-4.13, -7.516, 27.924], [-8.79, -7.937, 27.924], [-6.249, -9.202, 27.924], [-3.424, -1.473, 30.277], [-6.39, 2.744, 30.277], [-3.848, 1.479, 30.277], [-5.542, -3.159, 30.277], [-3.0, -4.424, 30.277], [-5.966, -0.208, 30.277], [-5.119, -6.11, 30.277], [-8.084, -1.894, 30.277], [-7.237, -7.797, 30.277], [-4.695, -9.062, 30.277], [-7.661, -4.846, 30.277], [-6.813, -10.748, 30.277], [-9.779, -6.532, 30.277]]}, "notes_on_the_results": {"warnings": ["The first layer has been pulled out of shape. For 1 of its 13 Ag, the nearest atom of the film's other layers is 3.74 Å away, against 2.82 Å as it was laid. Parting the film just behind that layer wasn't calculated.", "The film wasn't laid on the reconstruction whose surface energy is given, but on a costlier one. On the lower one its height, its structure and any barrier could differ a good deal.", "In every placing that PET-MAD tried, some atom left its layer, so this interface is not abrupt."], "why_null": "Values of work_of_adhesion_J_per_m2, work_to_part_J_per_m2, work_to_part_before_sides_relax_J_per_m2, work_to_part_by_PET_MAD_J_per_m2, given_back_as_sides_relax_J_per_m2, contact_angle_degrees, electron_barrier_with_HSE06_edges_eV and barrier_range_over_the_middle_atoms_eV that aren't known to be sound are left out."}, "run_times": ["search of a film's placings with PET-MAD (172 atoms): 206 s on 16 vCPUs (AMD EPYC).", "r²SCAN+rVV10 relaxation of a slab, 5 runs (52 to 172 atoms): 64 to 1,299 s each on 16 vCPUs (AMD EPYC, Intel Xeon).", "r²SCAN+rVV10 levels of a slab (172 atoms): 191 s on 16 vCPUs (AMD EPYC)."]}